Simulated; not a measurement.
{"title": "Co-reactant's ligand exchange, on α-cristobalite SiO₂(101) with 4.9 single silanols per nm²: first ZrCl₄ binds at O–H and loses Cl as HCl; and in this step H₂ replaces the grafted group's Cl with H, releasing HCl", "sort": "co-reactant's ligand exchange", "process": "Steps of this sort occur in a co-reactant's half-cycle of atomic layer deposition. These molecules and this surface are one of many combinations that were calculated for comparison, and need not be a working process.", "equation": "O–ZrCl₃* + H₂ → O–ZrHCl₂* + HCl", "notation": "A star marks what is bound to the surface. The atoms before a grafted atom count the surface's hydrogens that its ligands have taken, and it may be bonded to more.", "surface": "α-cristobalite SiO₂(101) with 4.9 single silanols per nm², carrying the product of O–H* + ZrCl₄ → O–ZrCl₃* + HCl. Its Zr atom is bonded to one O and one OH of the face's own", "molecules": ["ZrCl₄, zirconium tetrachloride", "H₂, hydrogen", "HCl, hydrogen chloride"], "series": [{"series": "on α-cristobalite SiO₂(101) with 4.9 single silanols per nm²: first MCl₄ binds at O–H and loses Cl as HCl; and in this step H₂ replaces the grafted group's Cl with H, releasing HCl", "what_changes": "the central atom M", "here": "Zr"}, {"series": "on α-cristobalite SiO₂(101) with 4.9 single silanols per nm²: first ZrL₄ binds at O–H and loses L as HL; and in this step H₂ replaces the grafted group's L with H, releasing HL", "what_changes": "the ligand L", "here": "Cl"}, {"series": "on α-cristobalite SiO₂(101) with 4.9 single silanols per nm²: first ZrCl₄ binds at O–H and loses Cl as HCl; and in this step HY replaces the grafted group's Cl with Y, releasing HCl", "what_changes": "the molecule HY", "here": "H₂"}], "method": {"slab": "The slab was cut from the bulk crystal, with two sheets of tetrahedra. Its lowest layers are held at the bulk's places, and their cut bonds are capped with H. Its top was annealed with the learned potential PET-MAD-S 1.6, and r²SCAN+rVV10 then chose among several forms. The cell has r²SCAN+rVV10's own lattice constants. For this record DFT relaxed all but the 40 held atoms of the slab's 115 (ZrSi₃₂H₁₅O₆₄Cl₃), in a periodic cell of 12.86 by 12.86 Å at 99° (1.63 nm²) that is 27.5 Å high. Any DFT that went into making the slab beforehand, as for its lattice constants, was done in our DFT code, another plane-wave PAW code.", "dft": "Plane-wave PAW DFT in VASP 6.6.1, with a cutoff of 500 eV, the Γ point alone, Gaussian smearing of 0.01 eV and a dipole correction. Each gas is one molecule in a box, at the same cutoff. The PAW datasets are VASP's Cl_h, H_GW, O_GW_new, Si and Zr_sv_GW, whose projectors are applied in real space on slabs. Structures were converged on r²SCAN+rVV10's own forces, to 0.03 eV/Å unless a doubt says otherwise, by our optimiser, in which a learned potential only chooses the next point. Each energy is then a single point from a fresh start, with its total moment held at a whole number. Where a closed shell on a slab had orbitals that polarise easily, or a narrow gap, a start with opposed moments was tried too, and a triplet if that won, if the gap was narrow or, in r²SCAN+rVV10, if one atom had filled and empty levels close together. A molecule with a small gap was tried at other total moments. Other methods began from r²SCAN+rVV10's moments, and on a slab kept an open shell's total. The lowest state is given, and that search can miss a lower one. The values in HSE06-D3(BJ), rev-vdW-DF2 and RPBE are such single points on r²SCAN+rVV10's structures, and not those methods' own minima or saddles. RPBE has no dispersion term, so can put a state that dispersion binds, as it does a large adsorbed molecule, far too high. Short launches in RPBE start each run, seed its spins, and print the charges of r²SCAN+rVV10's orbitals, which they then hold still. Their energies and forces, of which VASP can warn, aren't used.", "search": "Paths were searched with the potential PET-MAD (PET-MAD-S 1.6, learned from r²SCAN without spin), with D3(BJ) added. From 3 choices of reacting atoms it relaxed 248 poses with the bonds half made, tried to climb from 36 of them to saddles, and drove the bonds from 20 other starts, and found 25 paths, repeats included. A second learned potential made 150 further searches for saddles and relaxed 200 poses of the adsorbed gas. The path that is given began as the second potential's proposal. 5 of the lowest paths were then tried in DFT. The record gives one that runs downhill from the gas if there is one, and otherwise the lowest, preferring those without side reactions. Each saddle has a negative curvature in DFT, and was followed down on both sides. A lower path, or another reaction altogether, may exist. Any barrier between the gas and the path's start wasn't searched for in DFT.", "zero_point_terms": "They are harmonic, from the vibrations of 9 atoms at and around the reacting bonds, with all the others held. Each is for r²SCAN+rVV10's own states, and needn't suit a method whose value is between others. DFT's are from central differences of 0.03 Å, which soften the turning of an X–H, so that a free H₂'s or HF's reads up to about 200i cm⁻¹. "}, "known_errors": ["This sort of step missed our check against measurements. Against 4 measured apparent activation energies, of silanes with silica's OH and of water with Al–CH₃, with zero-point terms added, r²SCAN+rVV10 was off by 0.27 eV on average (31% of their mean size), and too low in 2. On the same structures the error was 0.26 eV (30%) in HSE06-D3(BJ), 0.28 eV (33%) in rev-vdW-DF2, 0.48 eV (56%) in RPBE. Of 5 differences over 0.3 eV between those cases, r²SCAN+rVV10 had the right sign in 3, and was off by 0.45 eV (55%) on average. One reference was measured in supercritical CO₂, and one is our slope through two measured rates. No barrier of a metal precursor, or on a nitride, was checked. As a rough test of energies, one molecule's ligand exchanges in r²SCAN+rVV10 released this share of a whole cycle's measured heat, which includes the film's condensation: 72% for Al₂O₃. These checks, and any counts of repeated searches, are from calculations in our DFT code, another code. On our DFT code's structures for 81 cases, VASP's barriers and energies differed from that code's by a mean 0.016 eV in r²SCAN+rVV10 (1.4% of their mean size), by 0.009 eV or less in HSE06-D3(BJ) and RPBE (under 1%), and by 0.031 eV in rev-vdW-DF2 (3%). In the 38 quickest of 64 cases that were repeated whole, r²SCAN+rVV10's values differed by a median 0.013 eV (1%). But three of those searches ended with another path or site, and had values up to fourfold, or 1.5 eV, apart.", "In 97 random steps of this kind, searched with one potential, a second search with twice the tries found a path more than 0.1 eV lower, or one with no barrier, in 16, where barriers averaged 0.9 eV. Three slower ones hadn't ended, and neither search can find a mechanism that wasn't among its routes.", "In our DFT code, a finer k-mesh moved barriers and reaction energies by under 0.01 eV on average (under 1%), and by 0.17 eV at most.", "Energies are electronic ones, extrapolated to no smearing, with no zero-point, thermal or entropy terms and no spin–orbit coupling. They hold for this slab and coverage, and the slab's size wasn't varied for this case."], "reacting_bonds": {"site_and_mechanism": "at the grafted Zr, with the molecule's hydrogen going straight to the Cl", "bonds_to_form": ["H117–Cl114", "Zr112–H116"], "bonds_to_break": ["H116–H117"], "bonds_free_to_break_or_stay": ["Zr112–Cl114"]}, "outcome": "One saddle was found on the path. The path's largest rise is from the adsorbed complex to the products apart.", "values": [{"quantity": "barrier", "definition": "The energy of the saddle less that of the adsorbed complex. The path itself starts 0.04 eV above the latter, and no barrier between those two was calculated.", "eV": {"r²SCAN+rVV10": 1.63, "HSE06-D3(BJ)": 1.62, "rev-vdW-DF2": 1.61, "RPBE": 1.64}, "agreement": "The slab's 3 methods with dispersion span 0.02 eV, or 1% of r²SCAN+rVV10's value.", "zero_point_term_to_add_eV": {"r²SCAN+rVV10": 0.06}}, {"quantity": "saddle's energy from the gas", "definition": "The energy of the saddle less that of the reactants apart. It's negative where the saddle lies below the gas's level.", "eV": {"r²SCAN+rVV10": 1.55, "HSE06-D3(BJ)": 1.52, "rev-vdW-DF2": 1.52, "RPBE": 1.67}, "agreement": "The slab's 3 methods with dispersion agree on the sign, and span 0.03 eV, or 2% of r²SCAN+rVV10's value. RPBE, without dispersion, has the same sign as r²SCAN+rVV10.", "zero_point_term_to_add_eV": {"r²SCAN+rVV10": 0.09}}, {"quantity": "reverse barrier", "definition": "The energy of the saddle less that of the path's end.", "eV": {"r²SCAN+rVV10": 0.01, "HSE06-D3(BJ)": 0.07, "rev-vdW-DF2": 0.02, "RPBE": 0.1}, "agreement": "The slab's 3 methods with dispersion span 0.06 eV.", "zero_point_term_to_add_eV": {"r²SCAN+rVV10": 0.0}}, {"quantity": "largest rise", "definition": "Each method's own largest rise from one state to a later one, between the reactants and the products, among the states that it calculated. In r²SCAN+rVV10 it's from the adsorbed complex to the products apart.", "eV": {"r²SCAN+rVV10": 2.08, "HSE06-D3(BJ)": 1.97, "rev-vdW-DF2": 2.02, "RPBE": 1.68}, "agreement": "The slab's 3 methods with dispersion span 0.11 eV, or 5% of r²SCAN+rVV10's value.", "zero_point_term_to_add_eV": {"r²SCAN+rVV10": 0.02}}, {"quantity": "adsorption energy", "definition": "The energy of the adsorbed complex less that of the reactants apart. It's negative where the gas binds, before it reacts. Only places near the reacting sites were searched.", "eV": {"r²SCAN+rVV10": -0.08, "HSE06-D3(BJ)": -0.1, "rev-vdW-DF2": -0.09, "RPBE": 0.03}, "agreement": "The slab's 3 methods with dispersion agree on the sign, and span 0.02 eV.", "zero_point_term_to_add_eV": {"r²SCAN+rVV10": 0.03}}, {"quantity": "reaction energy", "definition": "The energy of the products apart less that of the reactants apart. It's negative where the step releases energy. The surface after was relaxed from this path's end, and may not be in its lowest form.", "eV": {"r²SCAN+rVV10": 2.0, "HSE06-D3(BJ)": 1.88, "rev-vdW-DF2": 1.94, "RPBE": 1.68}, "agreement": "The slab's 3 methods with dispersion agree on the sign, and span 0.12 eV, or 6% of r²SCAN+rVV10's value. RPBE, without dispersion, has the same sign as r²SCAN+rVV10.", "zero_point_term_to_add_eV": {"r²SCAN+rVV10": 0.05}}, {"quantity": "reaction energy before anything leaves", "definition": "The energy of the path's end less that of the reactants apart.", "eV": {"r²SCAN+rVV10": 1.54, "HSE06-D3(BJ)": 1.46, "rev-vdW-DF2": 1.5, "RPBE": 1.58}, "agreement": "The slab's 3 methods with dispersion agree on the sign, and span 0.08 eV, or 5% of r²SCAN+rVV10's value. RPBE, without dispersion, has the same sign as r²SCAN+rVV10.", "zero_point_term_to_add_eV": {"r²SCAN+rVV10": 0.09}}, {"quantity": "desorption energy of what leaves", "definition": "The energy of the products apart less that of the path's end. It includes the surface's relaxation afterwards, and no barrier to it was searched for.", "eV": {"r²SCAN+rVV10": 0.46, "HSE06-D3(BJ)": 0.42, "rev-vdW-DF2": 0.44, "RPBE": 0.1}, "agreement": "The slab's 3 methods with dispersion agree on the sign, and span 0.04 eV, or 9% of r²SCAN+rVV10's value. RPBE, without dispersion, has the same sign as r²SCAN+rVV10.", "zero_point_term_to_add_eV": {"r²SCAN+rVV10": -0.04}}], "rate_constants": {"about": "log₁₀ of rates in s⁻¹ over one saddle at one site, by harmonic transition-state theory. Each takes its method's energies, and r²SCAN+rVV10's quantum vibrations of the atoms that the zero-point terms cover, with those under 50 cm⁻¹ raised to that. The spread is that of the methods with dispersion. It isn't the whole error, since tunnelling, other paths, anharmonic motion and the other atoms' entropy are left out. None is given where a barrier is too low for the theory, or from a molecule that the method binds by under 3kT. They haven't been checked against measurements, and aren't rates of growth or etching.", "tables": [{"of": "From the gas over the saddle. It's for a free site and an ideal gas at 1 Torr, and holds while adsorbed molecules mostly desorb again. None is given where they would mostly fill the site. The products lie above this saddle, so the whole step can be far slower.", "rates": [{"celsius": 100, "log10_per_second": {"r²SCAN+rVV10": -17.7, "HSE06-D3(BJ)": -17.3, "rev-vdW-DF2": -17.3, "RPBE": -19.3}, "spread_in_decades": 0.4}, {"celsius": 200, "log10_per_second": {"r²SCAN+rVV10": -13.2, "HSE06-D3(BJ)": -12.9, "rev-vdW-DF2": -12.9, "RPBE": -14.5}, "spread_in_decades": 0.3}, {"celsius": 300, "log10_per_second": {"r²SCAN+rVV10": -10.3, "HSE06-D3(BJ)": -10.0, "rev-vdW-DF2": -10.0, "RPBE": -11.4}, "spread_in_decades": 0.3}, {"celsius": 400, "log10_per_second": {"r²SCAN+rVV10": -8.3, "HSE06-D3(BJ)": -8.0, "rev-vdW-DF2": -8.0, "RPBE": -9.2}, "spread_in_decades": 0.3}]}, {"of": "Backwards from the path's end over the saddle. The molecule can desorb instead, so this doesn't rank gases by how readily they react.", "rates": [{"celsius": 100, "log10_per_second": {"r²SCAN+rVV10": null, "HSE06-D3(BJ)": 11.3, "rev-vdW-DF2": null, "RPBE": null}}, {"celsius": 200, "log10_per_second": {"r²SCAN+rVV10": null, "HSE06-D3(BJ)": 11.5, "rev-vdW-DF2": null, "RPBE": null}}, {"celsius": 300, "log10_per_second": {"r²SCAN+rVV10": null, "HSE06-D3(BJ)": 11.6, "rev-vdW-DF2": null, "RPBE": null}}, {"celsius": 400, "log10_per_second": {"r²SCAN+rVV10": null, "HSE06-D3(BJ)": 11.7, "rev-vdW-DF2": null, "RPBE": null}}]}]}, "notes": ["A separate search over sites and conformers found no product of this equation alone that lies more than 0.05 eV below this path's.", "HSE06-D3(BJ)'s exact exchange is on VASP's coarser grid (PRECFOCK = Fast). "], "states": {"about": "All of these are r²SCAN+rVV10's, unless a key names another method. An atom's number is its place in the cell, and a bonded neighbour is any atom within about 1.3 times the sum of the covalent radii, which at a saddle can be a mere contact. Energies count from the surface before the step, with any arriving gas far away. An imaginary wavenumber is from DFT's curvature along a direction that the optimiser's model gave, so its size is roughly a lower limit. Stiff vibrations are the harmonic ones above 1300 cm⁻¹, of the atoms around the reacting bonds alone. A slab's gap and edges are those of the whole thin slab at its k-points, surface states and underside included, so they aren't the material's own. Where a molecule has no bound empty level, its LUMO is a state of its box. The dipole is the whole cell's, and is positive where its positive end is on top. Bader's charges are from VASP's smooth valence density, in basins that critic2 found, and in tests lay up to 0.23 e from those of our DFT code (about 6% of Si's, and 10% of H's). ", "in_order": [{"state": "the surface before the step", "is": "a minimum", "lengths_Å": {"Zr112–Cl114": 2.38}, "stiff_vibrations_per_cm": [3559], "bonded_neighbours_Å": {"Zr112": "O98 1.93, O104 2.39, Cl113 2.35, Cl114 2.38, Cl115 2.41", "Cl114": "Zr112 2.38"}, "bader_charges_e": {"Zr112": 2.49, "Cl114": -0.63}, "gap_eV": {"r²SCAN+rVV10": 4.8, "HSE06-D3(BJ)": 5.74}, "band_edges_from_the_vacuum_eV": {"r²SCAN+rVV10": {"highest_filled": -8.27, "lowest_empty": -3.47}, "HSE06-D3(BJ)": {"highest_filled": -8.89, "lowest_empty": -3.15}}, "dipole_e_Å": -0.46}, {"state": "the arriving gas", "is": "a molecule of H₂", "lengths_Å": {"H116–H117": 0.74}, "stiff_vibrations_per_cm": [4388], "bonded_neighbours_Å": {"H116": "H117 0.74", "H117": "H116 0.74"}, "bader_charges_e": {"H116": 0.0, "H117": 0.0}, "homo_lumo_gap_eV": {"r²SCAN+rVV10": 10.86, "HSE06-D3(BJ)": 11.46}}, {"state": "the adsorbed complex", "is": "a minimum off the path, the lowest that was found with the gas whole, which may lie at another site", "energy_eV": -0.08, "lengths_Å": {"H116–H117": 0.75, "H116–Si84": 3.47, "H116–O87": 2.99}, "stiff_vibrations_per_cm": [3558, 4343], "bonded_neighbours_Å": {"Si84": "O79 1.62, O88 1.62, O60 1.62, O107 1.63", "O87": "Si63 1.61, Si83 1.62", "H116": "H117 0.75", "H117": "H116 0.75"}, "bader_charges_e": {"Si84": 3.24, "O87": -1.61, "H116": 0.03, "H117": -0.03, "sum over the atoms from the gas": 0.0}, "gap_eV": {"r²SCAN+rVV10": 4.8, "HSE06-D3(BJ)": 5.73}, "dipole_e_Å": -0.45}, {"state": "the path's start", "is": "a minimum", "energy_eV": -0.04, "lengths_Å": {"H117–Cl114": 2.71, "Zr112–H116": 2.63, "H116–H117": 0.75, "Zr112–Cl114": 2.42}}, {"state": "the saddle", "is": "a saddle", "energy_eV": 1.55, "lengths_Å": {"H117–Cl114": 1.44, "Zr112–H116": 1.92, "H116–H117": 1.12, "Zr112–Cl114": 3.68}, "angles_deg": {"H116–H117–Cl114": 173, "Zr112–Cl114–H117": 31, "H117–H116–Zr112": 111, "Cl114–Zr112–H116": 41}, "stiff_vibrations_per_cm": [1665, 3503], "bonded_neighbours_Å": {"Zr112": "H116 1.92, O98 1.93, O104 2.31, Cl113 2.33, Cl115 2.39", "Cl114": "H117 1.44", "H116": "Zr112 1.92", "H117": "Cl114 1.44"}, "bader_charges_e": {"Zr112": 2.44, "Cl114": -0.49, "H116": -0.43, "H117": 0.33}, "gap_eV": {"r²SCAN+rVV10": 4.39, "HSE06-D3(BJ)": 5.27}, "dipole_e_Å": -0.47}, {"state": "the path's end", "is": "a minimum", "energy_eV": 1.54, "lengths_Å": {"H117–Cl114": 1.38, "Zr112–H116": 1.89, "H116–H117": 1.25, "Zr112–Cl114": 4.1}, "stiff_vibrations_per_cm": [1445, 1901, 3523], "bonded_neighbours_Å": {"Zr112": "H116 1.89, O98 1.93, O104 2.31, Cl113 2.34, Cl115 2.40", "Cl114": "H117 1.38", "H116": "Zr112 1.89", "H117": "Cl114 1.38"}, "bader_charges_e": {"Zr112": 2.43, "Cl114": -0.45, "H116": -0.46, "H117": 0.35}, "gap_eV": {"r²SCAN+rVV10": 4.59, "HSE06-D3(BJ)": 5.48}, "dipole_e_Å": -0.51}, {"state": "the surface after the step", "is": "a minimum", "lengths_Å": {"Zr112–H116": 1.87}, "stiff_vibrations_per_cm": [1617, 3576], "bonded_neighbours_Å": {"Zr112": "H116 1.87, O98 1.94, O104 2.33, Cl113 2.34, Cl115 2.42", "H116": "Zr112 1.87"}, "bader_charges_e": {"Zr112": 2.41, "H116": -0.52}, "gap_eV": {"r²SCAN+rVV10": 4.55, "HSE06-D3(BJ)": 5.51}, "band_edges_from_the_vacuum_eV": {"r²SCAN+rVV10": {"highest_filled": -7.68, "lowest_empty": -3.13}, "HSE06-D3(BJ)": {"highest_filled": -8.28, "lowest_empty": -2.78}}, "dipole_e_Å": -0.48}, {"state": "the leaving gas", "is": "a molecule of HCl", "lengths_Å": {"H117–Cl114": 1.28}, "stiff_vibrations_per_cm": [2976], "bonded_neighbours_Å": {"Cl114": "H117 1.28", "H117": "Cl114 1.28"}, "bader_charges_e": {"Cl114": -0.3, "H117": 0.3}, "homo_lumo_gap_eV": {"r²SCAN+rVV10": 7.79, "HSE06-D3(BJ)": 8.3}}]}, "structures": {"about": "Positions in Å of the reacting groups and the atoms that hold them, with the vacuum along +z. The slab is periodic in its plane, so two bonded atoms may be printed a cell apart. The minima and saddles are r²SCAN+rVV10's.", "the path's start": "O98 1.61 11.24 13.83; O104 4.70 11.33 14.11; Zr112 2.71 11.49 15.38; Cl113 1.06 11.82 17.02; Cl114 3.25 9.21 16.00; Cl115 3.54 13.78 15.50; H116 4.38 12.00 17.35; H117 4.32 11.25 17.44", "the saddle": "O98 1.63 11.20 13.85; O104 4.72 11.35 14.09; Zr112 2.80 11.60 15.33; Cl113 1.39 11.39 17.18; Cl114 2.63 7.93 15.64; Cl115 3.57 13.83 15.66; H116 3.81 10.16 16.10; H117 3.28 9.18 15.97", "the path's end": "O98 1.60 11.22 13.82; O104 4.71 11.37 14.10; Zr112 2.76 11.68 15.30; Cl113 1.32 11.51 17.13; Cl114 2.84 7.61 15.84; Cl115 3.64 13.89 15.67; H116 3.60 10.12 15.97; H117 3.17 8.95 15.97"}, "run_times": ["search for the lowest product with the learned potential PET-MAD and D3(BJ), 2 runs (117 atoms): 191 to 646 s each on 16 vCPUs (AMD EPYC, Intel Xeon).", "first guesses at the step's saddles with the learned potential PET-MAD and D3(BJ), 2 runs (117 atoms): 367 to 393 s each on 16 vCPUs (AMD EPYC).", "relaxations with a learned potential, and not DFT, 3 runs (115 to 117 atoms): 26 to 44 s each on one shared H100.", "checks of the proposed structures with the learned potential PET-MAD and D3(BJ), 3 runs (117 atoms): 44 to 122 s each on 8 vCPUs (AMD EPYC, Intel Xeon).", "r²SCAN+rVV10 relaxation in VASP, with the learned potential PET-MAD choosing the steps, 15 runs (112 to 117 atoms): 310 to 711 s each on 32 vCPUs (AMD EPYC, Intel Xeon).", "r²SCAN+rVV10 single point in VASP, after a rough start in RPBE, 18 runs (112 to 117 atoms): 289 to 1,204 s each on 32 vCPUs (AMD EPYC, Intel Xeon).", "r²SCAN+rVV10 relaxation of a molecule in VASP, with the learned potential PET-MAD choosing the steps, 3 runs (2 to 5 atoms): 55 to 318 s each on 8 vCPUs (AMD EPYC, Intel Xeon).", "r²SCAN+rVV10 single point of a molecule in VASP, after a rough start in RPBE, 3 runs (2 to 5 atoms): 79 to 165 s each on 8 vCPUs (AMD EPYC).", "search for the step's paths with the learned potential PET-MAD and D3(BJ) (117 atoms): 5,236 s on 16 vCPUs (AMD EPYC).", "searches for saddles and their ends with a learned potential, and not DFT, 3 runs (117 atoms): 10 to 119 s each on one shared H100.", "turning groups about their bonds, with no energies: 3 s on 4 vCPUs (AMD EPYC).", "r²SCAN+rVV10 search for saddles and their ends in VASP, with the learned potential PET-MAD choosing the steps (117 atoms): 8,042 s on 32 vCPUs (AMD EPYC).", "rev-vdW-DF2 single point of a molecule in VASP, after a rough start in RPBE, 2 runs (2 atoms): 25 to 29 s each on 8 vCPUs (AMD EPYC).", "RPBE single point of a molecule in VASP, after a rough start in RPBE, 2 runs (2 atoms): 19 to 20 s each on 8 vCPUs (AMD EPYC).", "HSE06-D3(BJ) single point of a molecule in VASP, after a rough start in RPBE, 2 runs (2 atoms): 20 to 23 s each on 8 vCPUs (AMD EPYC).", "rev-vdW-DF2 single point in VASP, after a rough start in RPBE, 5 runs (115 to 117 atoms): 510 to 798 s each on 16 vCPUs (AMD EPYC, Intel Xeon).", "RPBE single point in VASP, after a rough start in RPBE, 5 runs (115 to 117 atoms): 196 to 458 s each on 16 vCPUs (AMD EPYC, Intel Xeon).", "HSE06-D3(BJ) single point in VASP, after a rough start in RPBE, 5 runs (115 to 117 atoms): 1,909 to 2,291 s each on 32 vCPUs (AMD EPYC).", "r²SCAN+rVV10 force constants by finite differences in VASP, 5 runs (115 to 117 atoms): 2,839 to 6,292 s each on 32 vCPUs (AMD EPYC).", "r²SCAN+rVV10 force constants by finite differences in VASP, 2 runs (2 atoms): 201 to 261 s each on 8 vCPUs (AMD EPYC)."]}